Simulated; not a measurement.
{"formula": "Cs3Sr2Br7", "space_group": "I4/mmm", "property": "relaxed structure and formation energy", "method": {"name": "r²SCAN+rVV10", "program": "dft"}, "notes": ["A learned potential took the relaxation's first steps, and DFT finished it. No distortion of lower symmetry was looked for, except any that an order of spins or orbitals brings, so the crystal may be unstable against one.", "The hull is built from a list of measured and predicted phases of these elements, in the same method. Most of those were relaxed by a learned potential and then loosely by DFT, which in a few left the potential's cell as it was.", "A label such as Cs1 counts that element's sites, in the structure's order.", "The formation energy is relative to bcc Cs, fcc Sr (ferromagnetic in r²SCAN+rVV10, unlike the real metal; the moments lower that metal by about 8 meV per Sr atom) and solid Br₂.", "Our list of phases has no other structure of this formula, so none was compared.", "The gap of a halide in r²SCAN+rVV10 is typically 25 to 35% too narrow, by our tests."], "values": {"formation_energy_eV_per_atom": -2.22, "energy_above_hull_meV_per_atom": 41, "cohesive_energy_eV_per_atom": 3.6, "band_gap_eV": 4.84, "gap_is_direct": false, "least_direct_gap_eV": 4.98, "density_g_per_cm3": 3.67, "volume_Å3_per_atom": 42.7, "magnetic_order": "none", "dimensions_of_bonding": 3, "is_polar": false, "nearest_neighbours_Å": {"Sr–Br": 2.95, "Cs–Br": 3.51}, "neighbours": {"Cs1": "12 Br (8 at 4.08 and 4 at 4.16 Å) [CsBr₁₂ cuboctahedron]", "Cs2": "9 Br (1 at 3.51, 4 at 3.87 and 4 at 4.21 Å)", "Sr": "6 Br (4 at 2.95, 1 at 2.96 and 1 at 2.99 Å) [SrBr₆ octahedron, angles 87 to 93°]", "Br1": "2 Sr at 2.99 Å (180° apart) and 4 Cs at 4.16 Å", "Br2": "1 Sr at 2.96 Å and 5 Cs (1 at 3.51 and 4 at 4.21 Å)", "Br3": "2 Sr at 2.95 Å (173° apart) and 4 Cs (2 at 3.87 and 2 at 4.08 Å)"}, "lowest_mixture_of_other_formulas": [{"formula": "CsSr2Br5", "space_group": "P2_1/c", "share_of_atoms": 0.667, "formation_energy_eV_per_atom": -2.363, "structure_is_by_analogy": true}, {"formula": "CsBr", "space_group": "Pm-3m", "share_of_atoms": 0.333, "formation_energy_eV_per_atom": -2.06, "structure_is_from": "the Materials Project"}], "energy_above_that_mixture_meV_per_atom": 41}, "structure": {"cell": {"a": 5.885, "c": 29.588}, "sites": [["Cs", "2a", 0, 0, 0], ["Cs", "4e", 0, 0, 0.1802], ["Sr", "4e", 0, 0, 0.3989], ["Br", "2b", 0, 0, 0.5], ["Br", "4e", 0, 0, 0.2989], ["Br", "8g", 0, 0.5, 0.0953]], "relaxed_in": "r²SCAN+rVV10", "before_relaxation": {"source": "a calculated one from the Alexandria database", "space_group": "I4/mmm", "cell": {"a": 6.009, "c": 30.194}, "sites": [["Cs", "2a", 0, 0, 0], ["Cs", "4e", 0, 0, 0.1821], ["Sr", "4e", 0, 0, 0.3991], ["Br", "2b", 0, 0, 0.5], ["Br", "4e", 0, 0, 0.3001], ["Br", "8g", 0, 0.5, 0.0967]]}}, "notes_on_the_results": {"notes": ["Through its 6 Br, Sr shares corners with 5 Sr (Sr–Br–Sr 173 to 180°). That count leaves out Cs.", "The relaxed crystal is itself among the listed phases, one from Alexandria.", "No moments survive from a start with parallel spins.", "The band gap is indirect, from the zone-boundary point k = (0.5, 0.5, 0) to Γ. The least direct gap lies at Γ. Here k is in the reciprocal axes of the conventional cell."], "on_the_method": {"known_error": "On compounds with a large volume per atom in our tests, it missed measured formation enthalpies by 0.06 eV per atom and volumes by 1.7% on average. Its competing phases and elements may have used any of our builds. Put on one zero, their energies agreed within 0.13 meV per atom in nine of ten, but about one magnetic run in fifty ended in another state."}}, "run_times": {"relaxation_and_ground_state": ["The learned potential PET-MAD, first guess at the structure, which DFT may not use (12 atoms): 18 s on 4 vCPUs (Intel Xeon).", "r²SCAN+rVV10 single point (12 atoms, 25 k-points, spin-polarised): 7 s on 4 vCPUs (AMD EPYC).", "r²SCAN+rVV10 relaxation (12 atoms, 25 k-points, 6 steps): 13 s on 4 vCPUs (AMD EPYC).", "r²SCAN+rVV10 relaxation (12 atoms, 100 k-points, 2 steps): 6 s on 16 vCPUs (AMD EPYC).", "r²SCAN+rVV10 single point with band energies (12 atoms, 25 k-points, bands at 26 k-points): 5 s on 16 vCPUs (AMD EPYC).", "r²SCAN+rVV10 single point with band energies, 2 runs (12 atoms, 25 k-points): 9 s (bands at 11 k-points) and 11 s (bands at 14 k-points) on 4 vCPUs (AMD EPYC).", "Together these used 6.8 vCPU-minutes."]}}